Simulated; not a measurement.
{"formula": "RbAg4Br7", "space_group": "Immm", "property": "plasma frequency and Fermi velocity", "method": {"name": "r²SCAN+rVV10", "program": "The DFT code and BoltzTraP2 26.3.1", "known_error": "In our tests on 28 metals, its plasma frequencies missed the measured ones by 13% in the median and were mostly too high, most of all in the magnets Fe and FeSn, at 1.7 and 2.6 times the measured."}, "notes": ["BoltzTraP2 interpolated the bands from 278 irreducible k-points. The sums over the Fermi surface are at 300 K, without spin–orbit coupling. The plasma frequency is Drude's, unscreened. All electrons are taken to have one mean free path λ, which isn't calculated. Correlations that make electrons heavier are left out."], "caution": "The crystal's structure or ground state is in some doubt; see the notes after the results.", "values": {"plasma_frequency_eV": 2.47, "rms_fermi_velocity_1e5_m_per_s": 4.01, "resistivity_times_mean_free_path_1e-16_ohm_m2": 33.9, "lowest_plasma_frequency_eV": 0.31, "highest_plasma_frequency_eV": 3.06, "resistivity_times_mean_free_path_along_best_axis_1e-16_ohm_m2": 22.4, "resistivity_times_mean_free_path_along_worst_axis_1e-16_ohm_m2": null}, "structure": {"cell": {"a": 5.519, "b": 5.551, "c": 21.403}, "sites": [["Rb", "2a", 0, 0, 0], ["Ag", "4i", 0, 0, 0.3785], ["Ag", "4j", 0.5, 0, 0.2492], ["Br", "2c", 0.5, 0.5, 0], ["Br", "4i", 0, 0, 0.252], ["Br", "4j", 0.5, 0, 0.1172], ["Br", "4j", 0.5, 0, 0.3819]], "relaxed_in": "r²SCAN+rVV10", "starting_structure": "a calculated one from the Alexandria database"}, "ground_state": {"method": "r²SCAN+rVV10", "program": "dft", "energy_above_hull_meV_per_atom": 10, "magnetic_order": "none"}, "notes_on_the_results": {"notes": ["The plasma frequency is 3.06 eV along a, 2.96 along b and 0.31 along c, with a root mean square of 2.47. On their own k-mesh, these sums have 0.40 states per eV and atom at the Fermi level.", "The resistivity times λ is 22.4 × 10⁻¹⁶ Ω m² along a, 23.2 along b and 1200 along c, with a harmonic mean of 33.9. A product of over 999 isn't given as a value, since it is only rough, and the k-mesh's noise can make it far too low.", "The remaining notes are on the crystal's structure and ground state.", "The crystal's structure is within 0.1 Å of space group I4/mmm.", "The crystal's relaxation began in space group Imm2 with 12 atoms in the primitive cell, and ended within 0.03 Å of the higher symmetry of space group Immm.", "By the formula's charges, there are holes on its Ag or its anions, which r²SCAN+rVV10 may spread too far. So the real crystal may have moments or a gap, as most other salts with such holes do in our calculations."]}, "run_times": {"this_property": ["r²SCAN+rVV10 single point with band energies, 5 runs (12 atoms, 147 k-points): from 15 s (bands at 50 k-points) to 56 s (bands at 320 k-points) on 16 vCPUs (Intel Xeon), summing to 3.3 min.", "BoltzTraP2, band interpolation and Boltzmann transport, 3 runs (12 atoms, 7 bands): from 2 s (50 irreducible k-points) to 3 s (128 irreducible k-points) on 4 vCPUs (AMD EPYC), summing to 7 s.", "Together these used 53 vCPU-minutes."]}}